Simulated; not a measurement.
{"material": "amorphous Sc₀.₇Ta₀.₃O₁.₈ on GaN", "family": "amorphous insulators on GaN and silicon carbide", "design": {"channel": "GaN", "host": "Sc", "guest": "Ta", "share": 0.3, "nitrogen": 0}, "what": "one periodic stack of amorphous Sc₀.₇Ta₀.₃O₁.₈ and GaN(0001), with two interfaces", "formula": "Ga120Sc28Ta12H18N120O81", "method": "Quenched from the melt with the learned potential PET-MAD, and partly relaxed in r²SCAN with the channel's inner planes held. The barriers use this stack's line-up, HSE06 edges for the channel, and dielectric-dependent PBE0 edges for the vibrating glass. The channel is two mirrored halves, whose backs are capped with hydrogen and face each other across a gap.", "check_against_measurements": {"summary": "Barriers for holes were compared with 18 photoemission values from three groups, mostly of simple oxides on GaN. A change of insulator within one group's values was 0.63 eV off, against 1.03 eV for predicting no change, but among the metal oxides alone it was hardly better than predicting no change. Barriers for electrons failed the same check (1.6 eV off, no better than no change), and oxynitrides, the interface's own dipole and the other properties are unchecked.", "properties": {"barrier for holes": {"bar": "missed, with an error in a change of 0.63 eV, where 0.5 was allowed and predicting no change gives 1.03", "least_change_taken_as_resolved": "0.65 eV"}}, "failed": {"barrier for electrons": "an error in a change of 1.63 eV, against a bar of 0.50 and 1.60 for predicting no change"}}, "known_limit": "Against 12 measured cases on GaN and SiC, ten of this method's conduction edges were within about 0.8 eV, as often high as low. MgO's was about 3 eV too low, and that of an oxide of Al and Ti 1.5 eV too high. So a change in the barrier for electrons between insulators was no better than predicting none.", "caveats": ["By our own rule, a cell is partly crystallised if its cations' strongest Bragg peak is over half a perfect crystal's. Glassy ones have 0.15 to 0.4 of it, and some lie between.", "The hybrid's gaps of these glasses can miss those of real films by about 2 eV either way. Silica's is 9.9 eV against a measured 8.9 (Afanas'ev and Stesmans, 2000), and MgO's barriers on GaN are 2.3 eV for holes and 0.1 for electrons, against a measured 1.2 and 2.8 (Supardan and colleagues, 2019)."], "quench_ps": 13.8, "partly_crystallised": false, "strongest_bragg_peak_of_the_cations": 0.2, "barriers_ev": {"electrons": 1.8, "holes": 0.895}, "r2scan_gap_at_one_k_point_ev": 2.373, "largest_force_left_ev_angstrom": 0.11, "structure_from_learned_potential": {"lattice_angstrom": [[9.567, 5.524, 0.0], [-9.567, 5.524, 0.0], [0.0, 0.0, 46.972]], "sites_fractional": [["Ga", 0.9957, 0.4946, 0.5972], ["Ga", 0.1633, 0.8243, 0.5977], ["Ga", 0.9984, 0.9928, 0.5957], ["Ga", 0.1647, 0.3263, 0.5977], ["Ga", 0.33, 0.6575, 0.5981], ["Ga", 0.33, 0.1637, 0.5973], ["Ga", 0.4941, 0.4944, 0.5964], ["Ga", 0.6632, 0.8291, 0.5974], ["Ga", 0.4956, 0.9946, 0.5953], ["Ga", 0.6582, 0.3276, 0.5983], ["Ga", 0.8272, 0.6602, 0.5975], ["Ga", 0.8303, 0.1623, 0.5968], ["N", 0.1645, 0.6594, 0.5836], ["N", 0.328, 0.9945, 0.5841], ["N", 0.1635, 0.161, 0.583], ["N", 0.3278, 0.4929, 0.5831], ["N", 0.4948, 0.8264, 0.5838], ["N", 0.4955, 0.3283, 0.5831], ["N", 0.6626, 0.6637, 0.5837], ["N", 0.8317, 0.9961, 0.584], ["N", 0.6639, 0.1638, 0.5835], ["N", 0.8276, 0.4934, 0.5842], ["N", 0.9964, 0.8247, 0.5835], ["N", 0.9979, 0.3276, 0.5844], ["Ga", 0.1668, 0.6658, 0.5422], ["Ga", 0.3321, 0.9993, 0.5422], ["Ga", 0.1668, 0.1665, 0.5418], ["Ga", 0.3325, 0.4992, 0.5419], ["Ga", 0.499, 0.8317, 0.5421], ["Ga", 0.4996, 0.3326, 0.5419], ["Ga", 0.6664, 0.6665, 0.5421], ["Ga", 0.8332, 0.9996, 0.5421], ["Ga", 0.6667, 0.1671, 0.542], ["Ga", 0.8325, 0.4991, 0.5424], ["Ga", 0.9997, 0.8318, 0.542], ["Ga", 0.0003, 0.3328, 0.5423], ["N", 0.0, 0.5, 0.5284], ["N", 0.1667, 0.8333, 0.5284], ["N", 0.0, 0.0, 0.5284], ["N", 0.1667, 0.3333, 0.5284], ["N", 0.3333, 0.6667, 0.5284], ["N", 0.3333, 0.1667, 0.5284], ["N", 0.5, 0.5, 0.5284], ["N", 0.6667, 0.8333, 0.5284], ["N", 0.5, 0.0, 0.5284], ["N", 0.6667, 0.3333, 0.5284], ["N", 0.8333, 0.6667, 0.5284], ["N", 0.8333, 0.1667, 0.5284], ["Ga", 0.0, 0.5, 0.4867], ["Ga", 0.1667, 0.8333, 0.4867], ["Ga", 0.0, 0.0, 0.4867], ["Ga", 0.1667, 0.3333, 0.4867], ["Ga", 0.3333, 0.6667, 0.4867], ["Ga", 0.3333, 0.1667, 0.4867], ["Ga", 0.5, 0.5, 0.4867], ["Ga", 0.6667, 0.8333, 0.4867], ["Ga", 0.5, 0.0, 0.4867], ["Ga", 0.6667, 0.3333, 0.4867], ["Ga", 0.8333, 0.6667, 0.4867], ["Ga", 0.8333, 0.1667, 0.4867], ["N", 0.1667, 0.6667, 0.4731], ["N", 0.3333, 1.0, 0.4731], ["N", 0.1667, 0.1667, 0.4731], ["N", 0.3333, 0.5, 0.4731], ["N", 0.5, 0.8333, 0.4731], ["N", 0.5, 0.3333, 0.4731], ["N", 0.6667, 0.6667, 0.4731], ["N", 0.8333, 1.0, 0.4731], ["N", 0.6667, 0.1667, 0.4731], ["N", 0.8333, 0.5, 0.4731], ["N", 0.0, 0.8333, 0.4731], ["N", 1.0, 0.3333, 0.4731], ["Ga", 0.1667, 0.6667, 0.4315], ["Ga", 0.3333, 1.0, 0.4315], ["Ga", 0.1667, 0.1667, 0.4315], ["Ga", 0.3333, 0.5, 0.4315], ["Ga", 0.5, 0.8333, 0.4315], ["Ga", 0.5, 0.3333, 0.4315], ["Ga", 0.6667, 0.6667, 0.4315], ["Ga", 0.8333, 1.0, 0.4315], ["Ga", 0.6667, 0.1667, 0.4315], ["Ga", 0.8333, 0.5, 0.4315], ["Ga", 0.0, 0.8333, 0.4315], ["Ga", 1.0, 0.3333, 0.4315], ["N", 0.0, 0.5, 0.4178], ["N", 0.1667, 0.8333, 0.4178], ["N", 0.0, 0.0, 0.4178], ["N", 0.1667, 0.3333, 0.4178], ["N", 0.3333, 0.6667, 0.4178], ["N", 0.3333, 0.1667, 0.4178], ["N", 0.5, 0.5, 0.4178], ["N", 0.6667, 0.8333, 0.4178], ["N", 0.5, 0.0, 0.4178], ["N", 0.6667, 0.3333, 0.4178], ["N", 0.8333, 0.6667, 0.4178], ["N", 0.8333, 0.1667, 0.4178], ["Ga", 0.0, 0.5, 0.3762], ["Ga", 0.1667, 0.8333, 0.3762], ["Ga", 0.0, 0.0, 0.3762], ["Ga", 0.1667, 0.3333, 0.3762], ["Ga", 0.3333, 0.6667, 0.3762], ["Ga", 0.3333, 0.1667, 0.3762], ["Ga", 0.5, 0.5, 0.3762], ["Ga", 0.6667, 0.8333, 0.3762], ["Ga", 0.5, 0.0, 0.3762], ["Ga", 0.6667, 0.3333, 0.3762], ["Ga", 0.8333, 0.6667, 0.3762], ["Ga", 0.8333, 0.1667, 0.3762], ["N", 0.1667, 0.6667, 0.3625], ["N", 0.3333, 1.0, 0.3625], ["N", 0.1667, 0.1667, 0.3625], ["N", 0.3333, 0.5, 0.3625], ["N", 0.5, 0.8333, 0.3625], ["N", 0.5, 0.3333, 0.3625], ["N", 0.6667, 0.6667, 0.3625], ["N", 0.8333, 1.0, 0.3625], ["N", 0.6667, 0.1667, 0.3625], ["N", 0.8333, 0.5, 0.3625], ["N", 0.0, 0.8333, 0.3625], ["N", 1.0, 0.3333, 0.3625], ["H", 0.3333, 1.0, 0.3408], ["H", 0.1667, 0.1667, 0.3408], ["H", 0.3333, 0.5, 0.3408], ["H", 0.5, 0.8333, 0.3408], ["H", 0.6667, 0.6667, 0.3408], ["H", 0.6667, 0.1667, 0.3408], ["H", 0.8333, 0.5, 0.3408], ["H", 0.0, 0.8333, 0.3408], ["H", 1.0, 0.3333, 0.3408], ["Ga", 0.0005, 0.5051, 1.0], ["Ga", 0.1648, 0.8371, 0.9985], ["Ga", 0.0047, 0.0062, 0.0007], ["Ga", 0.1684, 0.3367, 0.007], ["Ga", 0.3332, 0.6736, 0.9974], ["Ga", 0.3364, 0.1715, 0.0008], ["Ga", 0.5039, 0.5059, 0.9985], ["Ga", 0.665, 0.8359, 0.0002], ["Ga", 0.4995, 0.0065, 0.9992], ["Ga", 0.6663, 0.3377, 0.001], ["Ga", 0.8348, 0.6674, 0.9997], ["Ga", 0.8337, 0.171, 0.9992], ["N", 0.1671, 0.6711, 0.0129], ["N", 0.3316, 0.0015, 0.0134], ["N", 0.171, 0.1716, 0.015], ["N", 0.3348, 0.5067, 0.0125], ["N", 0.5003, 0.8385, 0.013], ["N", 0.5007, 0.3391, 0.0139], ["N", 0.6704, 0.6729, 0.0137], ["N", 0.8341, 0.0042, 0.0128], ["N", 0.6678, 0.1699, 0.0136], ["N", 0.8333, 0.5016, 0.0143], ["N", 0.999, 0.8369, 0.0136], ["N", 0.0004, 0.3367, 0.0135], ["Ga", 0.1673, 0.6678, 0.0546], ["Ga", 0.3329, 0.9993, 0.055], ["Ga", 0.1674, 0.1658, 0.0566], ["Ga", 0.336, 0.5033, 0.0553], ["Ga", 0.5001, 0.8343, 0.0547], ["Ga", 0.5004, 0.3345, 0.0553], ["Ga", 0.6679, 0.6678, 0.055], ["Ga", 0.8331, 0.0002, 0.0549], ["Ga", 0.6664, 0.1666, 0.0551], ["Ga", 0.8331, 0.5004, 0.0555], ["Ga", 0.9999, 0.8331, 0.0551], ["Ga", 0.9982, 0.3337, 0.0559], ["N", 0.0, 0.5, 0.0689], ["N", 0.1667, 0.8333, 0.0689], ["N", 0.0, 0.0, 0.0689], ["N", 0.1667, 0.3333, 0.0689], ["N", 0.3333, 0.6667, 0.0689], ["N", 0.3333, 0.1667, 0.0689], ["N", 0.5, 0.5, 0.0689], ["N", 0.6667, 0.8333, 0.0689], ["N", 0.5, 0.0, 0.0689], ["N", 0.6667, 0.3333, 0.0689], ["N", 0.8333, 0.6667, 0.0689], ["N", 0.8333, 0.1667, 0.0689], ["Ga", 0.0, 0.5, 0.1106], ["Ga", 0.1667, 0.8333, 0.1106], ["Ga", 0.0, 0.0, 0.1106], ["Ga", 0.1667, 0.3333, 0.1106], ["Ga", 0.3333, 0.6667, 0.1106], ["Ga", 0.3333, 0.1667, 0.1106], ["Ga", 0.5, 0.5, 0.1106], ["Ga", 0.6667, 0.8333, 0.1106], ["Ga", 0.5, 0.0, 0.1106], ["Ga", 0.6667, 0.3333, 0.1106], ["Ga", 0.8333, 0.6667, 0.1106], ["Ga", 0.8333, 0.1667, 0.1106], ["N", 0.1667, 0.6667, 0.1242], ["N", 0.3333, 1.0, 0.1242], ["N", 0.1667, 0.1667, 0.1242], ["N", 0.3333, 0.5, 0.1242], ["N", 0.5, 0.8333, 0.1242], ["N", 0.5, 0.3333, 0.1242], ["N", 0.6667, 0.6667, 0.1242], ["N", 0.8333, 1.0, 0.1242], ["N", 0.6667, 0.1667, 0.1242], ["N", 0.8333, 0.5, 0.1242], ["N", 0.0, 0.8333, 0.1242], ["N", 1.0, 0.3333, 0.1242], ["Ga", 0.1667, 0.6667, 0.1659], ["Ga", 0.3333, 1.0, 0.1659], ["Ga", 0.1667, 0.1667, 0.1659], ["Ga", 0.3333, 0.5, 0.1659], ["Ga", 0.5, 0.8333, 0.1659], ["Ga", 0.5, 0.3333, 0.1659], ["Ga", 0.6667, 0.6667, 0.1659], ["Ga", 0.8333, 1.0, 0.1659], ["Ga", 0.6667, 0.1667, 0.1659], ["Ga", 0.8333, 0.5, 0.1659], ["Ga", 0.0, 0.8333, 0.1659], ["Ga", 1.0, 0.3333, 0.1659], ["N", 0.0, 0.5, 0.1795], ["N", 0.1667, 0.8333, 0.1795], ["N", 0.0, 0.0, 0.1795], ["N", 0.1667, 0.3333, 0.1795], ["N", 0.3333, 0.6667, 0.1795], ["N", 0.3333, 0.1667, 0.1795], ["N", 0.5, 0.5, 0.1795], ["N", 0.6667, 0.8333, 0.1795], ["N", 0.5, 0.0, 0.1795], ["N", 0.6667, 0.3333, 0.1795], ["N", 0.8333, 0.6667, 0.1795], ["N", 0.8333, 0.1667, 0.1795], ["Ga", 0.0, 0.5, 0.2212], ["Ga", 0.1667, 0.8333, 0.2212], ["Ga", 0.0, 0.0, 0.2212], ["Ga", 0.1667, 0.3333, 0.2212], ["Ga", 0.3333, 0.6667, 0.2212], ["Ga", 0.3333, 0.1667, 0.2212], ["Ga", 0.5, 0.5, 0.2212], ["Ga", 0.6667, 0.8333, 0.2212], ["Ga", 0.5, 0.0, 0.2212], ["Ga", 0.6667, 0.3333, 0.2212], ["Ga", 0.8333, 0.6667, 0.2212], ["Ga", 0.8333, 0.1667, 0.2212], ["N", 0.1667, 0.6667, 0.2348], ["N", 0.3333, 1.0, 0.2348], ["N", 0.1667, 0.1667, 0.2348], ["N", 0.3333, 0.5, 0.2348], ["N", 0.5, 0.8333, 0.2348], ["N", 0.5, 0.3333, 0.2348], ["N", 0.6667, 0.6667, 0.2348], ["N", 0.8333, 1.0, 0.2348], ["N", 0.6667, 0.1667, 0.2348], ["N", 0.8333, 0.5, 0.2348], ["N", 0.0, 0.8333, 0.2348], ["N", 1.0, 0.3333, 0.2348], ["H", 0.3333, 1.0, 0.2565], ["H", 0.1667, 0.1667, 0.2565], ["H", 0.3333, 0.5, 0.2565], ["H", 0.5, 0.8333, 0.2565], ["H", 0.6667, 0.6667, 0.2565], ["H", 0.6667, 0.1667, 0.2565], ["H", 0.8333, 0.5, 0.2565], ["H", 0.0, 0.8333, 0.2565], ["H", 1.0, 0.3333, 0.2565], ["Sc", 0.9965, 0.6608, 0.9372], ["Ta", 0.5394, 0.9842, 0.7219], ["O", 0.9387, 0.35, 0.6956], ["O", 0.9889, 0.0945, 0.6823], ["Sc", 0.8519, 0.0113, 0.9425], ["Ta", 0.6549, 0.0061, 0.6564], ["O", 0.8461, 0.182, 0.9594], ["O", 0.9188, 0.0945, 0.7348], ["O", 0.0369, 0.4412, 0.8411], ["Sc", 0.4622, 0.1345, 0.6633], ["O", 0.3915, 0.3622, 0.7958], ["Sc", 0.6851, 0.7995, 0.7756], ["O", 0.7833, 0.7867, 0.7415], ["O", 0.9815, 0.1055, 0.8512], ["O", 0.4174, 0.9365, 0.6882], ["O", 0.2134, 0.663, 0.7431], ["O", 0.4872, 0.2496, 0.697], ["O", 0.2719, 0.0371, 0.8589], ["Ta", 0.2825, 0.9091, 0.8835], ["O", 0.4126, 0.8975, 0.7925], ["Sc", 0.8591, 0.1825, 0.764], ["O", 0.0027, 0.1786, 0.7912], ["O", 0.1314, 0.8366, 0.96], ["O", 0.1047, 0.085, 0.8979], ["O", 0.2337, 0.2851, 0.7459], ["O", 0.6571, 0.1622, 0.6808], ["O", 0.5455, 0.1816, 0.796], ["O", 0.3158, 0.6264, 0.6373], ["O", 0.5783, 0.0116, 0.8438], ["Sc", 0.1292, 0.9901, 0.9339], ["O", 0.6634, 0.8652, 0.6361], ["O", 0.8336, 0.2343, 0.8631], ["O", 0.8167, 0.6611, 0.637], ["O", 0.0824, 0.6905, 0.6927], ["Sc", 0.3608, 0.7113, 0.7739], ["O", 0.8967, 0.8652, 0.9244], ["O", 0.36, 0.3737, 0.8656], ["O", 0.5286, 0.5397, 0.9613], ["O", 0.1186, 0.8094, 0.9041], ["Ta", 0.154, 0.138, 0.6602], ["O", 0.4482, 0.9056, 0.8981], ["O", 0.1993, 0.5205, 0.6912], ["Sc", 0.4213, 0.3613, 0.7172], ["O", 0.6004, 0.6255, 0.9019], ["O", 0.668, 0.8502, 0.9588], ["Sc", 0.8224, 0.3333, 0.9391], ["O", 0.7673, 0.9969, 0.903], ["O", 0.6486, 0.1949, 0.9132], ["O", 0.1902, 0.0024, 0.6801], ["O", 0.522, 0.8355, 0.7427], ["Ta", 0.0635, 0.5241, 0.7217], ["Sc", 0.2361, 0.92, 0.7737], ["Sc", 0.8667, 0.4352, 0.8678], ["O", 0.0326, 0.3711, 0.7459], ["O", 0.8326, 0.6462, 0.9602], ["Sc", 0.6458, 0.5089, 0.6601], ["O", 0.3455, 0.708, 0.9593], ["O", 0.7002, 0.9868, 0.7837], ["O", 0.8106, 0.2206, 0.8069], ["O", 0.1771, 0.3015, 0.6369], ["Ta", 0.1975, 0.2323, 0.7846], ["O", 0.5045, 0.518, 0.6896], ["O", 0.5074, 0.3389, 0.9118], ["Sc", 0.3873, 0.508, 0.8215], ["O", 0.0968, 0.8562, 0.7413], ["O", 0.3791, 0.9818, 0.7398], ["Ta", 0.9646, 0.2459, 0.8308], ["O", 0.9823, 0.4994, 0.9612], ["O", 0.892, 0.7951, 0.6925], ["O", 0.681, 0.157, 0.739], ["O", 0.5051, 0.0031, 0.6353], ["O", 0.4939, 0.6479, 0.787], ["O", 0.5782, 0.5812, 0.8421], ["Sc", 0.5729, 0.3653, 0.7852], ["Sc", 0.9056, 0.7093, 0.7291], ["O", 0.7998, 0.7775, 0.8052], ["Ta", 0.4918, 0.1926, 0.9361], ["Sc", 0.9035, 0.9406, 0.884], ["Sc", 0.487, 0.8584, 0.9391], ["O", 0.6926, 0.4514, 0.8644], ["O", 0.8088, 0.1578, 0.6373], ["Sc", 0.2263, 0.8852, 0.708], ["O", 0.6391, 0.3241, 0.6377], ["O", 0.2604, 0.5936, 0.8105], ["Sc", 0.8253, 0.3426, 0.6612], ["O", 0.6554, 0.3177, 0.9615], ["O", 0.2476, 0.2898, 0.6886], ["Ta", 0.5902, 0.0467, 0.8056], ["O", 0.9464, 0.6113, 0.8409], ["O", 0.1289, 0.7414, 0.7956], ["O", 0.7348, 0.5042, 0.8036], ["O", 0.324, 0.1588, 0.6369], ["Sc", 0.9932, 0.8048, 0.6573], ["O", 0.1822, 0.3138, 0.8243], ["O", 0.5858, 0.3946, 0.7435], ["Sc", 0.6625, 0.0723, 0.8829], ["Sc", 0.0638, 0.2585, 0.7119], ["Ta", 0.1272, 0.6424, 0.8273], ["Sc", 0.1572, 0.6271, 0.6578], ["Sc", 0.3392, 0.4816, 0.6631], ["O", 0.3459, 0.1721, 0.9617], ["Sc", 0.6946, 0.3361, 0.7175], ["O", 0.4872, 0.4912, 0.635], ["O", 0.499, 0.0229, 0.9594], ["O", 0.6662, 0.9379, 0.6941], ["Ta", 0.7758, 0.6461, 0.8321], ["O", 0.0329, 0.0555, 0.9629], ["O", 0.9902, 0.4809, 0.6366], ["Sc", 0.6862, 0.6776, 0.9407], ["O", 0.2031, 0.0716, 0.789], ["O", 0.8945, 0.5193, 0.7348], ["O", 0.0226, 0.9834, 0.6349], ["O", 0.1458, 0.7869, 0.6365], ["Sc", 0.8363, 0.9299, 0.7089], ["O", 0.3364, 0.0524, 0.9148], ["O", 0.7665, 0.4625, 0.6842], ["O", 0.8562, 0.7748, 0.8627], ["Sc", 0.1976, 0.1736, 0.8617], ["O", 0.9066, 0.4858, 0.9082], ["O", 0.2428, 0.763, 0.8551], ["Ta", 0.544, 0.466, 0.8809]]}, "structure_after_r2scan": {"lattice_angstrom": [[9.567, 5.524, 0.0], [-9.567, 5.524, 0.0], [0.0, 0.0, 46.972]], "sites_fractional": [["Ga", 0.9973, 0.4953, 0.5974], ["Ga", 0.1637, 0.825, 0.5978], ["Ga", 0.0011, 0.9936, 0.597], ["Ga", 0.1659, 0.3263, 0.598], ["Ga", 0.3313, 0.6587, 0.598], ["Ga", 0.3321, 0.1648, 0.5965], ["Ga", 0.4948, 0.4943, 0.5969], ["Ga", 0.6636, 0.8303, 0.5978], ["Ga", 0.4963, 0.9958, 0.5956], ["Ga", 0.6605, 0.328, 0.5981], ["Ga", 0.8251, 0.6586, 0.5975], ["Ga", 0.8306, 0.1621, 0.5973], ["N", 0.1655, 0.6603, 0.5837], ["N", 0.3286, 0.9945, 0.5839], ["N", 0.1642, 0.161, 0.5831], ["N", 0.3286, 0.4932, 0.5833], ["N", 0.4959, 0.8279, 0.5839], ["N", 0.4979, 0.3298, 0.5829], ["N", 0.6619, 0.6643, 0.5839], ["N", 0.8339, 0.9966, 0.5846], ["N", 0.6651, 0.1635, 0.5835], ["N", 0.8294, 0.494, 0.5841], ["N", 0.9959, 0.8248, 0.5839], ["N", 0.9985, 0.3275, 0.5846], ["Ga", 0.1668, 0.6659, 0.5423], ["Ga", 0.3322, 0.9992, 0.5422], ["Ga", 0.1665, 0.1664, 0.542], ["Ga", 0.3326, 0.4992, 0.5422], ["Ga", 0.4992, 0.8321, 0.5422], ["Ga", 0.5001, 0.3332, 0.5419], ["Ga", 0.6661, 0.6665, 0.5423], ["Ga", 0.8336, 0.9997, 0.5425], ["Ga", 0.6668, 0.1671, 0.5421], ["Ga", 0.8328, 0.4993, 0.5425], ["Ga", 0.9995, 0.832, 0.5424], ["Ga", 0.0003, 0.3327, 0.5426], ["N", 0.0, 0.5, 0.5284], ["N", 0.1667, 0.8333, 0.5284], ["N", 0.0, 0.0, 0.5284], ["N", 0.1667, 0.3333, 0.5284], ["N", 0.3333, 0.6667, 0.5284], ["N", 0.3333, 0.1667, 0.5284], ["N", 0.5, 0.5, 0.5284], ["N", 0.6667, 0.8333, 0.5284], ["N", 0.5, 0.0, 0.5284], ["N", 0.6667, 0.3333, 0.5284], ["N", 0.8333, 0.6667, 0.5284], ["N", 0.8333, 0.1667, 0.5284], ["Ga", 0.0, 0.5, 0.4867], ["Ga", 0.1667, 0.8333, 0.4867], ["Ga", 0.0, 0.0, 0.4867], ["Ga", 0.1667, 0.3333, 0.4867], ["Ga", 0.3333, 0.6667, 0.4867], ["Ga", 0.3333, 0.1667, 0.4867], ["Ga", 0.5, 0.5, 0.4867], ["Ga", 0.6667, 0.8333, 0.4867], ["Ga", 0.5, 0.0, 0.4867], ["Ga", 0.6667, 0.3333, 0.4867], ["Ga", 0.8333, 0.6667, 0.4867], ["Ga", 0.8333, 0.1667, 0.4867], ["N", 0.1667, 0.6667, 0.4731], ["N", 0.3333, 1.0, 0.4731], ["N", 0.1667, 0.1667, 0.4731], ["N", 0.3333, 0.5, 0.4731], ["N", 0.5, 0.8333, 0.4731], ["N", 0.5, 0.3333, 0.4731], ["N", 0.6667, 0.6667, 0.4731], ["N", 0.8333, 1.0, 0.4731], ["N", 0.6667, 0.1667, 0.4731], ["N", 0.8333, 0.5, 0.4731], ["N", 0.0, 0.8333, 0.4731], ["N", 1.0, 0.3333, 0.4731], ["Ga", 0.1667, 0.6667, 0.4315], ["Ga", 0.3333, 1.0, 0.4315], ["Ga", 0.1667, 0.1667, 0.4315], ["Ga", 0.3333, 0.5, 0.4315], ["Ga", 0.5, 0.8333, 0.4315], ["Ga", 0.5, 0.3333, 0.4315], ["Ga", 0.6667, 0.6667, 0.4315], ["Ga", 0.8333, 1.0, 0.4315], ["Ga", 0.6667, 0.1667, 0.4315], ["Ga", 0.8333, 0.5, 0.4315], ["Ga", 0.0, 0.8333, 0.4315], ["Ga", 1.0, 0.3333, 0.4315], ["N", 0.0, 0.5, 0.4178], ["N", 0.1667, 0.8333, 0.4178], ["N", 0.0, 0.0, 0.4178], ["N", 0.1667, 0.3333, 0.4178], ["N", 0.3333, 0.6667, 0.4178], ["N", 0.3333, 0.1667, 0.4178], ["N", 0.5, 0.5, 0.4178], ["N", 0.6667, 0.8333, 0.4178], ["N", 0.5, 0.0, 0.4178], ["N", 0.6667, 0.3333, 0.4178], ["N", 0.8333, 0.6667, 0.4178], ["N", 0.8333, 0.1667, 0.4178], ["Ga", 0.0, 0.5, 0.3762], ["Ga", 0.1667, 0.8333, 0.3762], ["Ga", 0.0, 0.0, 0.3762], ["Ga", 0.1667, 0.3333, 0.3762], ["Ga", 0.3333, 0.6667, 0.3762], ["Ga", 0.3333, 0.1667, 0.3762], ["Ga", 0.5, 0.5, 0.3762], ["Ga", 0.6667, 0.8333, 0.3762], ["Ga", 0.5, 0.0, 0.3762], ["Ga", 0.6667, 0.3333, 0.3762], ["Ga", 0.8333, 0.6667, 0.3762], ["Ga", 0.8333, 0.1667, 0.3762], ["N", 0.1667, 0.6667, 0.3625], ["N", 0.3333, 1.0, 0.3625], ["N", 0.1667, 0.1667, 0.3625], ["N", 0.3333, 0.5, 0.3625], ["N", 0.5, 0.8333, 0.3625], ["N", 0.5, 0.3333, 0.3625], ["N", 0.6667, 0.6667, 0.3625], ["N", 0.8333, 1.0, 0.3625], ["N", 0.6667, 0.1667, 0.3625], ["N", 0.8333, 0.5, 0.3625], ["N", 0.0, 0.8333, 0.3625], ["N", 1.0, 0.3333, 0.3625], ["H", 0.3333, 1.0, 0.3408], ["H", 0.1667, 0.1667, 0.3408], ["H", 0.3333, 0.5, 0.3408], ["H", 0.5, 0.8333, 0.3408], ["H", 0.6667, 0.6667, 0.3408], ["H", 0.6667, 0.1667, 0.3408], ["H", 0.8333, 0.5, 0.3408], ["H", 0.0, 0.8333, 0.3408], ["H", 1.0, 0.3333, 0.3408], ["Ga", 0.003, 0.5067, 0.9999], ["Ga", 0.1671, 0.8384, 0.9985], ["Ga", 0.0077, 0.0076, 0.0006], ["Ga", 0.1703, 0.3377, 0.0065], ["Ga", 0.3357, 0.6754, 0.9972], ["Ga", 0.3393, 0.1731, 0.0004], ["Ga", 0.5063, 0.5075, 0.9983], ["Ga", 0.6677, 0.8374, 1.0], ["Ga", 0.5019, 0.0079, 0.9991], ["Ga", 0.6692, 0.339, 0.0009], ["Ga", 0.8371, 0.6684, 0.9995], ["Ga", 0.836, 0.1723, 0.9991], ["N", 0.1697, 0.6726, 0.0129], ["N", 0.3341, 0.0033, 0.0134], ["N", 0.174, 0.1732, 0.0149], ["N", 0.3369, 0.5078, 0.0124], ["N", 0.5031, 0.8402, 0.013], ["N", 0.5036, 0.3406, 0.0138], ["N", 0.6728, 0.6744, 0.0136], ["N", 0.8369, 0.0056, 0.0128], ["N", 0.6703, 0.1712, 0.0136], ["N", 0.8357, 0.503, 0.0143], ["N", 0.0012, 0.838, 0.0136], ["N", 0.0027, 0.3381, 0.0136], ["Ga", 0.1675, 0.6681, 0.0545], ["Ga", 0.3332, 0.9996, 0.0548], ["Ga", 0.1678, 0.1661, 0.0563], ["Ga", 0.3362, 0.5035, 0.0551], ["Ga", 0.5005, 0.8346, 0.0546], ["Ga", 0.5006, 0.3346, 0.0551], ["Ga", 0.6683, 0.6681, 0.0549], ["Ga", 0.8333, 0.0003, 0.0547], ["Ga", 0.6666, 0.1668, 0.055], ["Ga", 0.8333, 0.5006, 0.0554], ["Ga", 1.0, 0.8332, 0.0549], ["Ga", 0.9985, 0.3339, 0.0557], ["N", 0.0, 0.5, 0.0689], ["N", 0.1667, 0.8333, 0.0689], ["N", 0.0, 0.0, 0.0689], ["N", 0.1667, 0.3333, 0.0689], ["N", 0.3333, 0.6667, 0.0689], ["N", 0.3333, 0.1667, 0.0689], ["N", 0.5, 0.5, 0.0689], ["N", 0.6667, 0.8333, 0.0689], ["N", 0.5, 0.0, 0.0689], ["N", 0.6667, 0.3333, 0.0689], ["N", 0.8333, 0.6667, 0.0689], ["N", 0.8333, 0.1667, 0.0689], ["Ga", 0.0, 0.5, 0.1106], ["Ga", 0.1667, 0.8333, 0.1106], ["Ga", 0.0, 0.0, 0.1106], ["Ga", 0.1667, 0.3333, 0.1106], ["Ga", 0.3333, 0.6667, 0.1106], ["Ga", 0.3333, 0.1667, 0.1106], ["Ga", 0.5, 0.5, 0.1106], ["Ga", 0.6667, 0.8333, 0.1106], ["Ga", 0.5, 0.0, 0.1106], ["Ga", 0.6667, 0.3333, 0.1106], ["Ga", 0.8333, 0.6667, 0.1106], ["Ga", 0.8333, 0.1667, 0.1106], ["N", 0.1667, 0.6667, 0.1242], ["N", 0.3333, 1.0, 0.1242], ["N", 0.1667, 0.1667, 0.1242], ["N", 0.3333, 0.5, 0.1242], ["N", 0.5, 0.8333, 0.1242], ["N", 0.5, 0.3333, 0.1242], ["N", 0.6667, 0.6667, 0.1242], ["N", 0.8333, 1.0, 0.1242], ["N", 0.6667, 0.1667, 0.1242], ["N", 0.8333, 0.5, 0.1242], ["N", 0.0, 0.8333, 0.1242], ["N", 1.0, 0.3333, 0.1242], ["Ga", 0.1667, 0.6667, 0.1659], ["Ga", 0.3333, 1.0, 0.1659], ["Ga", 0.1667, 0.1667, 0.1659], ["Ga", 0.3333, 0.5, 0.1659], ["Ga", 0.5, 0.8333, 0.1659], ["Ga", 0.5, 0.3333, 0.1659], ["Ga", 0.6667, 0.6667, 0.1659], ["Ga", 0.8333, 1.0, 0.1659], ["Ga", 0.6667, 0.1667, 0.1659], ["Ga", 0.8333, 0.5, 0.1659], ["Ga", 0.0, 0.8333, 0.1659], ["Ga", 1.0, 0.3333, 0.1659], ["N", 0.0, 0.5, 0.1795], ["N", 0.1667, 0.8333, 0.1795], ["N", 0.0, 0.0, 0.1795], ["N", 0.1667, 0.3333, 0.1795], ["N", 0.3333, 0.6667, 0.1795], ["N", 0.3333, 0.1667, 0.1795], ["N", 0.5, 0.5, 0.1795], ["N", 0.6667, 0.8333, 0.1795], ["N", 0.5, 0.0, 0.1795], ["N", 0.6667, 0.3333, 0.1795], ["N", 0.8333, 0.6667, 0.1795], ["N", 0.8333, 0.1667, 0.1795], ["Ga", 0.0, 0.5, 0.2212], ["Ga", 0.1667, 0.8333, 0.2212], ["Ga", 0.0, 0.0, 0.2212], ["Ga", 0.1667, 0.3333, 0.2212], ["Ga", 0.3333, 0.6667, 0.2212], ["Ga", 0.3333, 0.1667, 0.2212], ["Ga", 0.5, 0.5, 0.2212], ["Ga", 0.6667, 0.8333, 0.2212], ["Ga", 0.5, 0.0, 0.2212], ["Ga", 0.6667, 0.3333, 0.2212], ["Ga", 0.8333, 0.6667, 0.2212], ["Ga", 0.8333, 0.1667, 0.2212], ["N", 0.1667, 0.6667, 0.2348], ["N", 0.3333, 1.0, 0.2348], ["N", 0.1667, 0.1667, 0.2348], ["N", 0.3333, 0.5, 0.2348], ["N", 0.5, 0.8333, 0.2348], ["N", 0.5, 0.3333, 0.2348], ["N", 0.6667, 0.6667, 0.2348], ["N", 0.8333, 1.0, 0.2348], ["N", 0.6667, 0.1667, 0.2348], ["N", 0.8333, 0.5, 0.2348], ["N", 0.0, 0.8333, 0.2348], ["N", 1.0, 0.3333, 0.2348], ["H", 0.3333, 1.0, 0.2565], ["H", 0.1667, 0.1667, 0.2565], ["H", 0.3333, 0.5, 0.2565], ["H", 0.5, 0.8333, 0.2565], ["H", 0.6667, 0.6667, 0.2565], ["H", 0.6667, 0.1667, 0.2565], ["H", 0.8333, 0.5, 0.2565], ["H", 0.0, 0.8333, 0.2565], ["H", 1.0, 0.3333, 0.2565], ["Sc", 0.0008, 0.6635, 0.9368], ["Ta", 0.5531, 0.9938, 0.7222], ["O", 0.9412, 0.3529, 0.6965], ["O", 0.0027, 0.0987, 0.6833], ["Sc", 0.8589, 0.0137, 0.9421], ["Ta", 0.6501, 0.0069, 0.6571], ["O", 0.8519, 0.1836, 0.9596], ["O", 0.9262, 0.1024, 0.7352], ["O", 0.048, 0.4472, 0.8409], ["Sc", 0.4576, 0.1354, 0.6638], ["O", 0.402, 0.3731, 0.7947], ["Sc", 0.6972, 0.8095, 0.7756], ["O", 0.7968, 0.795, 0.7419], ["O", 0.9909, 0.1099, 0.8515], ["O", 0.4295, 0.9372, 0.6883], ["O", 0.2242, 0.67, 0.743], ["O", 0.515, 0.2949, 0.6907], ["O", 0.2815, 0.0394, 0.8591], ["Ta", 0.2907, 0.9114, 0.8837], ["O", 0.4257, 0.9081, 0.7919], ["Sc", 0.8697, 0.1929, 0.7642], ["O", 0.0129, 0.1878, 0.7915], ["O", 0.1363, 0.8382, 0.9602], ["O", 0.1121, 0.0849, 0.8979], ["O", 0.2413, 0.2898, 0.7455], ["O", 0.6576, 0.167, 0.6821], ["O", 0.5539, 0.19, 0.7974], ["O", 0.3188, 0.6322, 0.6371], ["O", 0.5879, 0.0149, 0.8438], ["Sc", 0.1392, 0.9945, 0.934], ["O", 0.6596, 0.8686, 0.6362], ["O", 0.8452, 0.2408, 0.864], ["O", 0.8082, 0.6542, 0.6368], ["O", 0.0929, 0.6991, 0.6933], ["Sc", 0.3732, 0.7216, 0.7735], ["O", 0.9023, 0.8662, 0.9244], ["O", 0.3678, 0.372, 0.8665], ["O", 0.5329, 0.5427, 0.9613], ["O", 0.1268, 0.8124, 0.9044], ["Ta", 0.1659, 0.1457, 0.6605], ["O", 0.4568, 0.9085, 0.8981], ["O", 0.2017, 0.525, 0.691], ["Sc", 0.43, 0.374, 0.7166], ["O", 0.6055, 0.6276, 0.9017], ["O", 0.6739, 0.853, 0.9589], ["Sc", 0.8303, 0.3366, 0.9389], ["O", 0.7769, 0.0008, 0.9028], ["O", 0.6559, 0.1949, 0.9138], ["O", 0.2377, 0.0404, 0.6822], ["O", 0.5353, 0.8449, 0.743], ["Ta", 0.0729, 0.5313, 0.7218], ["Sc", 0.2526, 0.9331, 0.774], ["Sc", 0.8767, 0.4405, 0.8674], ["O", 0.0438, 0.3795, 0.7462], ["O", 0.8365, 0.6488, 0.9603], ["Sc", 0.6335, 0.4872, 0.6618], ["O", 0.3513, 0.7102, 0.9593], ["O", 0.7121, 0.9962, 0.7839], ["O", 0.8199, 0.228, 0.8078], ["O", 0.1778, 0.3013, 0.637], ["Ta", 0.2075, 0.2406, 0.7845], ["O", 0.5089, 0.5341, 0.6904], ["O", 0.5204, 0.3437, 0.9118], ["Sc", 0.399, 0.5187, 0.8205], ["O", 0.1133, 0.8676, 0.7418], ["O", 0.3936, 0.9963, 0.7391], ["Ta", 0.9765, 0.2521, 0.8311], ["O", 0.9872, 0.5025, 0.9613], ["O", 0.9157, 0.8123, 0.6934], ["O", 0.6917, 0.1668, 0.7395], ["O", 0.5028, 0.0083, 0.6354], ["O", 0.5059, 0.6582, 0.7873], ["O", 0.5863, 0.5852, 0.8422], ["Sc", 0.5812, 0.371, 0.7845], ["Sc", 0.922, 0.7213, 0.7298], ["O", 0.8096, 0.7872, 0.806], ["Ta", 0.5001, 0.1965, 0.9357], ["Sc", 0.9115, 0.9419, 0.884], ["Sc", 0.4929, 0.861, 0.939], ["O", 0.7008, 0.4537, 0.8639], ["O", 0.8055, 0.1577, 0.6378], ["Sc", 0.2388, 0.8948, 0.7081], ["O", 0.6463, 0.3243, 0.6374], ["O", 0.2697, 0.6008, 0.8095], ["Sc", 0.8313, 0.3449, 0.6611], ["O", 0.6631, 0.3209, 0.9615], ["O", 0.2566, 0.3022, 0.6882], ["Ta", 0.6026, 0.0565, 0.8059], ["O", 0.9534, 0.6138, 0.8397], ["O", 0.1435, 0.7547, 0.7962], ["O", 0.7434, 0.5135, 0.8022], ["O", 0.3286, 0.1634, 0.6357], ["Sc", 0.9808, 0.7922, 0.6562], ["O", 0.1938, 0.3211, 0.8244], ["O", 0.5895, 0.3917, 0.7425], ["Sc", 0.6722, 0.0763, 0.8827], ["Sc", 0.0718, 0.2655, 0.712], ["Ta", 0.1372, 0.6484, 0.8268], ["Sc", 0.1617, 0.6337, 0.6579], ["Sc", 0.3456, 0.4916, 0.6634], ["O", 0.3521, 0.1746, 0.9615], ["Sc", 0.7104, 0.3479, 0.7164], ["O", 0.4861, 0.488, 0.6354], ["O", 0.5051, 0.0244, 0.9596], ["O", 0.6783, 0.9475, 0.6944], ["Ta", 0.7849, 0.6511, 0.8315], ["O", 0.0386, 0.0572, 0.9629], ["O", 0.9956, 0.4846, 0.6367], ["Sc", 0.691, 0.6796, 0.9404], ["O", 0.2145, 0.0815, 0.7896], ["O", 0.9042, 0.5281, 0.735], ["O", 0.0303, 0.9838, 0.6362], ["O", 0.1449, 0.7898, 0.6366], ["Sc", 0.8477, 0.9381, 0.7093], ["O", 0.3449, 0.0554, 0.9148], ["O", 0.7867, 0.477, 0.6833], ["O", 0.8639, 0.7743, 0.8629], ["Sc", 0.2059, 0.1748, 0.8616], ["O", 0.9117, 0.4895, 0.9083], ["O", 0.2496, 0.7636, 0.8557], ["Ta", 0.5526, 0.4699, 0.8803]]}, "definitions": "The barrier for holes is the channel's valence edge less the insulator's, and that for electrons is the insulator's conduction edge less the channel's. By our own rule, the glass's valence edge passes over one filled level for every 20 anions, which in oxides usually puts it 0.2 to 0.7 eV under the highest, and with nitrogen can put it further. Its conduction edge passes over up to as many empty levels that are spread over fewer than ten atoms.", "run_times": ["r²SCAN and HSE06 on the channel's crystal (4 atoms): 11 s on 16 vCPUs (Intel Xeon).", "melt, quench and vibrations of the glass with PET-MAD, 6 runs (101 atoms): 3,150 to 4,320 s each on 4 vCPUs (AMD EPYC).", "r²SCAN relaxation of the glass in the DFT code, 6 runs (101 atoms): 267 to 1,305 s each on 16 vCPUs (AMD EPYC, Intel Xeon).", "levels of the glass in the DFT code, once with HSE06 and twice with dielectric-dependent PBE0, 6 runs (101 atoms): 251 to 356 s each on 16 vCPUs (AMD EPYC).", "melt and quench of the insulator on the channel with PET-MAD, 10 runs (289 atoms): 816 to 2,379 s each on 16 vCPUs (AMD EPYC, Intel Xeon).", "r²SCAN relaxation of the stack in the DFT code, 10 runs (379 atoms): 328 to 994 s each on 16 vCPUs (AMD EPYC, Intel Xeon)."]}